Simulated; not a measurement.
{"formula": "WS2", "space_group": "P-6m2", "property": "quasiparticle band gap", "method": {"name": "G₀W₀ from r²SCAN, without phonons or spin–orbit coupling, but for the values that name the coupling", "program": "dft", "known_error": "In our tests on nine chalcogenides, nitrides and silicides of early transition metals, G₀W₀ from r²SCAN missed the measured gap by 0.15 eV on average, and was usually too wide."}, "notes": ["For the gap with spin–orbit coupling, each band edge is moved as the coupling moves it in r²SCAN.", "The DFT code gives the quasiparticle levels, and our own scripts extrapolate them in plane waves and k-points and interpolate them onto a denser mesh of k-points.", "Coordinates of k are in the reciprocal axes of the conventional cell."], "caution": "Some of these results are doubtful; see the notes after them.", "values": {"band_gap_eV": 1.98, "gap_type": "indirect", "valence_top_at": "A", "conduction_bottom_at": "K", "least_direct_gap_eV": 2.33, "least_direct_gap_at": "H", "numerical_error_eV": 0.06, "quasiparticle_weight_at_valence_top": 0.76, "quasiparticle_weight_at_conduction_bottom": 0.76, "gap_between_the_same_states_in_r²SCAN_eV": 1.56, "gap_between_the_same_states_with_bare_exchange_eV": 6.4, "band_gap_with_spin_orbit_eV": 1.84, "least_direct_gap_with_spin_orbit_eV": 2.06}, "measured": ["Measured on WS2 (P-6m2): optical gap 2.0 eV (film, 1 layer, photoluminescence).", "Measured on WS2 (phase not stated): smallest direct gap 2.06 eV (77 K, A exciton transition energy, exciton binding not added).", "Measured on WS2 (P63/mmc): smallest direct gap 2.0 eV (300 K, A exciton transition energy, exciton binding not added).", "Measured on WS2 (P63/mmc): smallest direct gap 1.98 eV (300 K, A exciton transition energy, exciton binding not added)."], "structure": {"cell": {"a": 3.168, "c": 6.833}, "sites": [["W", "1a", 0, 0, 0], ["S", "2h", "1/3", "2/3", 0.2288]], "relaxed_in": "r²SCAN+rVV10", "starting_structure": "a calculated one from the Alexandria database"}, "ground_state": {"method": "r²SCAN+rVV10", "program": "dft", "energy_above_hull_meV_per_atom": 24, "band_gap_eV": 1.49, "band_gap_with_spin_orbit_eV": 1.35, "magnetic_order": "none"}, "notes_on_the_results": {"notes": ["G₀W₀ starts from r²SCAN without rVV10, whose gap on this structure is 1.52 eV.", "In r²SCAN+rVV10 the conduction-band bottom is at a point near k = (0.17, 0.17, 0), where G₀W₀'s band is too near its own bottom to tell which is lower.", "On 324 k-points, with the screening and the empty bands cut off at 100 eV, G₀W₀'s gap is an unconverged 2.06 eV. Extrapolating the mesh, from 144 and 324 points, changes that by −0.02 eV. Extrapolating the basis, by runs with harder PAW files and cutoffs of up to 400 eV on a coarser mesh, and by a remainder that is fitted to higher cutoffs in small cells, changes it by −0.05 eV. The numerical error is about ±0.06 eV, mostly from the basis.", "The remaining notes are on the crystal's structure and ground state.", "The crystal lies 24 meV per atom above another structure of this formula, a measured one (COD 9012191) in space group P6_3/mmc."]}, "run_times": {"this_property": ["G₀W₀@r²SCAN quasiparticle energies with their ground state, 6 runs (3 atoms): from 5 s (18 k-points, 148 bands, 100 eV screening cutoff) to 69 s (18 k-points, 1,099 bands, 400 eV screening cutoff) on 4 vCPUs (Intel Xeon), summing to 2.5 min.", "r²SCAN+rVV10 single point with band energies, 2 runs (3 atoms, 196 k-points): 5 s (bands at 1 k-point) and 7 s (bands at 43 k-points) on 4 vCPUs (Intel Xeon).", "r²SCAN single point, 2 runs (3 atoms): 5 s (196 k-points) and 7 s (864 k-points) on 4 vCPUs (AMD EPYC).", "r²SCAN single point with band energies, 2 runs (3 atoms, 196 k-points): 5 s (bands at 13 k-points) and 8 s (bands at 105 k-points) on 4 vCPUs (AMD EPYC).", "r²SCAN+SOC single point with band energies (3 atoms, 196 k-points, with a search for the band edges over many further k-points): 6 s on 4 vCPUs (Intel Xeon).", "r²SCAN single point with band energies (3 atoms, 196 k-points, bands at 3 k-points): 4 s on 4 vCPUs (Intel Xeon).", "Together these used 13 vCPU-minutes."]}}